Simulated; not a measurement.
{"formula": "In2SnMoO8", "space_group": "Cmmm", "property": "orbital make-up of the electronic states", "method": {"name": "r²SCAN, with Löwdin's projections of the states", "program": "our DFT code", "known_error": "In our tests on 61 crystals, our DFT code and VASP agreed within 0.05 eV on a centre and 1 point on a share nine times in ten, but another choice of orbitals often changes a share by 10 to 60% of itself, and typically moves a centre by 0.1 eV, or by 0.3 for an early metal's d and 0.7 for a metal's p."}, "notes": ["Our DFT code projects the states on free atoms' orbitals, made orthogonal by Löwdin's method, and our own script averages over energy, so counts and shares are approximate.", "A shell's centre is the mean energy of the middle 80% of its filled states, over all its element's atoms, and its marks are the means around their 10% and 90% points. Its count includes its share of the bonds, so a formally empty shell has one too.", "What a shell has below the lowest energy that is counted, as in the 2s bands of N, O and F, is left out, so its count can be short.", "Energies are from the valence-band top, and states are counted down to −12 eV, or −17 for In 5s and Sn 5s. A shell may have gaps between its marks, so its centre is a mean and needn't be a level. Weight in a distant band can pull a mark far out, and the centre too.", "The shares of the highest filled and the lowest empty state are means over any states that are degenerate with them. Those within 0.3 eV can differ, since a flatter band nearby can outweigh that state.", "The rest of the states lies in shells that aren't named, such as most elements' outer s, or in no orbital, as between the atoms. Most metals' empty p shells aren't projected on, so their neighbours' counts and shares take in part of that weight.", "These states are calculated without spin–orbit coupling, which would split In 5p and Sn 5p.", "The remaining notes are on the crystal's structure and ground state.", "The gap in r²SCAN is typically 20 to 30% too narrow, by our tests."], "values": {"filled_shells": {"In 5s": {"electrons_per_atom": 0.5, "centre_eV": -5.07, "lower_mark_eV": -6.6, "upper_mark_eV": -2.7}, "In 5p": {"electrons_per_atom": 0.7, "centre_eV": -3.39, "lower_mark_eV": -5.6, "upper_mark_eV": -1.6}, "Sn 5s": {"electrons_per_atom": 0.6, "centre_eV": -6.46, "lower_mark_eV": -7.6, "upper_mark_eV": -3.9}, "Sn 5p": {"electrons_per_atom": 0.8, "centre_eV": -3.93, "lower_mark_eV": -5.5, "upper_mark_eV": -2.1}, "Mo 4d": {"electrons_per_atom": 3.2, "centre_eV": -4.41, "lower_mark_eV": -6.0, "upper_mark_eV": -2.2}, "O 2p": {"electrons_per_atom": 4.9, "centre_eV": -2.38, "lower_mark_eV": -5.3, "upper_mark_eV": -0.7}}, "shares_within_0.3_eV_of_the_valence_band_top_percent": {"O 2p": 99, "the rest": 1}, "shares_within_0.3_eV_of_the_conduction_band_bottom_percent": {"Mo 4d": 60, "O 2p": 14, "Sn 5s": 14, "In 5s": 5, "In 5p": 1, "Sn 5p": 1, "the rest": 5}, "shares_of_the_highest_filled_state_percent": {"O 2p": 100}, "shares_of_the_lowest_empty_state_percent": {"Mo 4d": 61, "Sn 5s": 16, "O 2p": 8, "In 5s": 8, "In 5p": 1, "the rest": 6}}, "structure": {"cell": {"a": 6.675, "b": 6.934, "c": 6.384}, "sites": [["In", "4k", 0, 0, 0.2518], ["Sn", "2b", 0.5, 0, 0], ["Mo", "2c", 0.5, 0, 0.5], ["O", "4g", 0.2047, 0, 0], ["O", "4h", 0.2141, 0, 0.5], ["O", "8n", 0, 0.317, 0.2717]], "relaxed_in": "r²SCAN", "starting_structure": "a calculated one from the Alexandria database"}, "ground_state": {"method": "r²SCAN", "program": "our DFT code", "energy_above_hull_meV_per_atom": 84, "magnetic_order": "none"}, "run_times": {"this_property": ["Our DFT code, r²SCAN single point with density of states (12 atoms, 100 k-points, 1,296-point k-mesh for the density of states): 13 s on 16 vCPUs (AMD EPYC)."]}}